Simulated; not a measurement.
{"formula": "Sr2AgGe2Si", "space_group": "Fmmm", "property": "plasma frequency and Fermi velocity", "method": {"name": "r²SCAN", "program": "The DFT code and BoltzTraP2 26.3.1", "known_error": "In our tests on 28 metals, its plasma frequencies missed the measured ones by 13% in the median and were mostly too high, most of all in the magnets Fe and FeSn, at 1.7 and 2.6 times the measured."}, "notes": ["BoltzTraP2 interpolated the bands from 320 irreducible k-points. The sums over the Fermi surface are at 300 K, without spin–orbit coupling. The plasma frequency is Drude's, unscreened. All electrons are taken to have one mean free path λ, which isn't calculated. Correlations that make electrons heavier are left out."], "values": {"plasma_frequency_eV": 1.6, "rms_fermi_velocity_1e5_m_per_s": 4.26, "resistivity_times_mean_free_path_1e-16_ohm_m2": 83.2, "lowest_plasma_frequency_eV": 1.23, "highest_plasma_frequency_eV": 1.86, "resistivity_times_mean_free_path_along_best_axis_1e-16_ohm_m2": 63.5, "resistivity_times_mean_free_path_along_worst_axis_1e-16_ohm_m2": 163}, "structure": {"cell": {"a": 8.608, "b": 9.27, "c": 14.909}, "sites": [["Sr", "8f", 0.25, 0.25, 0.25], ["Sr", "8h", 0, 0.2482, 0], ["Ag", "8i", 0, 0, 0.329], ["Ge", "16n", 0.2443, 0, 0.0829], ["Si", "8i", 0, 0, 0.1627]], "relaxed_in": "r²SCAN", "starting_structure": "a calculated one from the Open Quantum Materials Database"}, "ground_state": {"method": "r²SCAN", "program": "dft", "energy_above_hull_meV_per_atom": 3, "magnetic_order": "none"}, "notes_on_the_results": {"notes": ["The plasma frequency is 1.86 eV along a, 1.65 along c and 1.23 along b, with a root mean square of 1.60. On their own k-mesh, these sums have 0.13 states per eV and atom at the Fermi level.", "The resistivity times λ is 63.5 × 10⁻¹⁶ Ω m² along a, 70.8 along c and 163 along b, with a harmonic mean of 83.2."]}, "run_times": {"this_property": ["r²SCAN single point with band energies, 5 runs (12 atoms, 189 k-points): from 12 s (bands at 54 k-points) to 36 s (bands at 320 k-points) on 16 vCPUs (AMD EPYC), summing to 2.2 min.", "BoltzTraP2, band interpolation and Boltzmann transport, 3 runs (12 atoms): from 2 s (5 bands, 54 irreducible k-points) to 4 s (6 bands, 320 irreducible k-points) on 4 vCPUs (AMD EPYC), summing to 9 s.", "Together these used 36 vCPU-minutes."]}}